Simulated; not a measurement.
{"formula": "AgAlO2", "space_group": "P6_3/mmc", "property": "point defect", "of": {"defect": "interstitial Ag"}, "method": {"name": "HSE06 supercell at one k-point, with the atoms held where r²SCAN left them after a search in PBEsol, and corrected for its size", "program": "VASP 6.6.1, with our DFT code for the band gap and the permittivities, and pydefect 0.10.1 for the correction", "known_error": "This sort of defect wasn't checked systematically, but donors' levels deeper than 0.1 eV were 0.3 eV from measured ones on average, and anion vacancies' 0.5 eV."}, "notes": ["Charges from +3 to −1 were calculated, in a supercell of 96 atoms whose images lie 10.0 Å apart. There, at one mean-value k-point, away from Γ, VASP relaxed nine defect structures with PBEsol, and then, with r²SCAN, the best at each charge that the defect held. A relaxation stops, often at its first step in the second functional, once it is predicted to gain under 4 meV more in the first or 8 meV in the second, and that gain is counted. One that runs out of steps may have up to 50 meV left. The size correction (after Kumagai and Oba) uses a static permittivity of 8.1 to 11.0 by axis.", "Where Ag has a partly filled d or f shell, its levels are less sure, since its structures and spins are r²SCAN's, and a hybrid too can misplace such a shell.", "Only its likeliest places were calculated, so a lower one may have been missed. Only the nearest neighbours are listed, so longer bonds may be left out.", "The remaining notes are on the crystal's structure and ground state.", "r²SCAN puts Cu's and Ag's filled d levels too high, so such a compound's gap is typically 0.8 to 1.5 eV too narrow, and can close."], "caution": "Some of these results are doubtful; see the notes after them.", "structure": {"cell": {"a": 2.88, "c": 12.26}, "sites": [["Ag", "2c", "1/3", "2/3", 0.25], ["Al", "2a", 0, 0, 0], ["O", "4f", "1/3", "2/3", 0.0779]], "relaxed_in": "r²SCAN", "starting_structure": "a measured one from the Crystallography Open Database"}, "values": {"host_band_gap_eV": 2.84, "stable_charges": null, "transition_levels": [{"charges": "+1/-1", "above_valence_band_eV": null, "below_conduction_band_eV": null}]}, "ground_state": {"method": "r²SCAN", "program": "our DFT code", "energy_above_hull_meV_per_atom": 0, "magnetic_order": "none"}, "notes_on_the_results": {"notes": ["VASP then ran HSE06 on two of the defect's structures and on the perfect cell, with the atoms held. Those are the states that were stable in r²SCAN or might become so, and the hybrid hasn't tested any other charge. The valence-band top is the perfect cell's highest level, moved by r²SCAN's step from its k-point to the true top, and the gap of 2.8 eV is HSE06's by our DFT code.", "As the Fermi level rises through the gap, the defect's charge seems to go from +1 to −1. (+1/−1) isn't settled: at a charge of 0, the search for a trapped electron found only one that has at most a quarter of its orbital on any one atom, and whose depth this method can't give. Whatever that state's energy, the charges +1 and −1 cross 2.44 eV above the valence-band top and 0.40 eV below the conduction-band bottom, so the donor level is at least that deep. The charge of −1 may not be stable at all, since the state at a charge of 0 may lie lower.", "Counting from the valence-band top, the study from r²SCAN's energies, in the same gap, has (+1/−1) unsettled at 2.48 eV. Not all of that study's levels are settled.", "At a charge of +1, it has 3 O at 2.21 to 2.29 Å and 3 Ag at 2.41 to 2.44 Å. At a charge of −1, it has 3 O at 2.22 to 2.29 Å and 3 Ag at 2.46 Å.", "HSE06 often makes so wide a gap too narrow, by a few tenths of an eV or, in the widest, by over 2 eV, so levels may lie further from one edge or both than is given, and one just inside the true gap may be missed."]}, "run_times": {"this_property": ["Our DFT code, r²SCAN single point (8 atoms, 128 k-points): 5 s on 4 vCPUs (AMD EPYC).", "Our DFT code, HSE06 single point with band energies (8 atoms, 128 k-points, bands at 2 k-points): 14 s on 16 vCPUs (AMD EPYC).", "Our DFT code, r²SCAN single point with band energies (8 atoms, 300 k-points, bands at 4 k-points): 5 s on 4 vCPUs (AMD EPYC).", "Our DFT code, r²SCAN DFPT Γ-point phonons, permittivity and Born charges with their ground state (8 atoms, 300 k-points, further k-points of its own for the field's response): 13 s on 16 vCPUs (AMD EPYC).", "pydefect, finite-size charge corrections, 16 runs: 2 to 6 s each on 4 vCPUs, summing to 44 s.", "Its runs, timed or not, include those on the perfect crystal, and the semilocal search for the defect's structures."]}}